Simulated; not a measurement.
{"formula": "Co3Ni3Cu", "space_group": "P6_3/m", "property": "relaxed structure and formation energy", "method": {"name": "r²SCAN", "program": "dft", "known_error": "On magnetic metals in our tests, it missed measured formation enthalpies by 0.08 eV per atom and volumes by 2% on average. Its competing phases and elements may have used any of our builds. Put on one zero, their energies agreed within 0.13 meV per atom in nine of ten, but about one magnetic run in fifty ended in another state."}, "notes": ["A learned potential took the relaxation's first steps, and DFT finished it. No distortion of lower symmetry was looked for, except any that an order of spins or orbitals brings, so the crystal may be unstable against one.", "The hull is built from a list of measured and predicted phases of these elements, in the same method. Most of those were relaxed by a learned potential and then loosely by DFT, which in a few left the potential's cell as it was.", "In our tests the cohesive energies of 22 transition metals missed by 0.4 eV per atom on average, and a compound carries its elements' errors in proportion.", "The states at the Fermi level are averaged over about 0.1 eV.", "The formation energy is relative to ferromagnetic fcc Co (lower in r²SCAN than its usual form), ferromagnetic fcc Ni and fcc Cu.", "Our list of phases has no other structure of this formula, so none was compared.", "r²SCAN puts the magnetic metals Cr, Fe and Co too low in energy beside many of their compounds, so one that has been made can seem unstable, most of all where that element is among its competing phases. In our tests, the formation energies of CoSb, Co₂P, Zr₂Co, HfCo₂, FeGe, FeSi and Cr₃Si lay about 0.1 to 0.2 eV per atom above measured ones, but those of Pt's alloys with Cr or Fe (CrPt₃, FePt, FePt₃ and Fe₃Pt) lay about as far below.", "r²SCAN can give a metal moments that are too large, or that the real one lacks, and can choose the wrong order."], "structure": {"cell": {"a": 6.566, "c": 4.031}, "sites": [["Co", "6h", 0.4792, 0.0966, 0.25], ["Ni", "6h", 0.0488, 0.8129, 0.25], ["Cu", "2c", "1/3", "2/3", 0.25]], "relaxed_in": "r²SCAN", "before_relaxation": {"source": "a calculated one from the Alexandria database", "space_group": "P6_3/m", "cell": {"a": 6.617, "c": 4.08}, "sites": [["Co", "6h", 0.4797, 0.097, 0.25], ["Ni", "6h", 0.0449, 0.8086, 0.25], ["Cu", "2c", "1/3", "2/3", 0.25]]}}, "values": {"formation_energy_eV_per_atom": 0.063, "energy_above_hull_meV_per_atom": 84, "cohesive_energy_eV_per_atom": 4.51, "band_gap_eV": 0.0, "states_at_fermi_level_per_eV_per_atom": 0.91, "unenhanced_sommerfeld_coefficient_mJ_per_K2_per_mol_of_atoms": 2.13, "density_g_per_cm3": 9.19, "volume_Å3_per_atom": 10.75, "magnetic_order": "ferromagnetic", "kind_of_order_is_decided_in_this_method": true, "net_moment_μB_per_formula_unit": 7.84, "dimensions_of_bonding": 3, "is_polar": false, "nearest_neighbours_Å": {"Ni–Ni": 2.45, "Co–Co": 2.46, "Co–Cu": 2.47}, "neighbours": {"Co": "4 Co (2 at 2.46 and 2 at 2.47 Å), 3 Cu (2 at 2.47 and 1 at 2.49 Å) and 5 Ni (4 at 2.49 and 1 at 2.50 Å) [anticuboctahedron]", "Ni": "6 Ni (2 at 2.45 and 4 at 2.46 Å), 5 Co (4 at 2.49 and 1 at 2.50 Å) and 1 Cu at 2.49 Å [anticuboctahedron]", "Cu": "9 Co (6 at 2.47 and 3 at 2.49 Å) and 3 Ni at 2.49 Å [anticuboctahedron]"}, "lowest_mixture_of_other_formulas": [{"formula": "CoNi", "space_group": "Pmma", "share_of_atoms": 0.857, "formation_energy_eV_per_atom": -0.024, "structure_is_from": "our own calculations"}, {"formula": "Cu", "share_of_atoms": 0.143}], "energy_above_that_mixture_meV_per_atom": 84}, "run_times": {"relaxation_and_ground_state": ["The learned potential PET-OMat, first guess at the structure, which DFT may not use (14 atoms): 7 s on 4 vCPUs (Intel Xeon).", "r²SCAN single point, 6 runs (14 atoms): from 15 s (243 k-points, light settings) to 48 s (243 k-points, spin-polarised, light settings) on 4 vCPUs (Intel Xeon), summing to 2.9 min.", "r²SCAN single point, 9 runs (spin-polarised): from 26 s (28 atoms, 135 k-points, light settings) to 2.0 min (14 atoms, 243 k-points, light settings) on 16 vCPUs (Intel Xeon), summing to 8.4 min.", "r²SCAN relaxation, 5 runs (spin-polarised): from 31 s (14 atoms, 324 k-points, 6 steps) to 1.8 min (28 atoms, 180 k-points, 7 steps) on 16 vCPUs (Intel Xeon), summing to 5.4 min.", "r²SCAN single point (14 atoms, 243 k-points, spin-polarised, light settings): 2.9 min on 4 vCPUs (Intel Xeon).", "r²SCAN single point with band energies (14 atoms, 768 k-points, bands at 174 k-points, spin-polarised): 33 s on 16 vCPUs (Intel Xeon).", "Together these used 4.2 vCPU-hours."]}}